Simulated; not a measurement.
{"material": "amorphous SiO₂/largely crystalline HfO₂ with an oxide layer of 75% Lu and 25% Ga", "family": "dipole layers between amorphous silica and largely crystalline hafnia", "design": {"dopant": "Ga", "codopant": "Lu", "share": 75}, "added_cations_1e14_per_cm2": {"Ga": 1.81, "Lu": 5.44}, "method": "Learned potentials made this structure. NEP89 quenched the two films, and PET-MAD relaxed them, and then, with every mass set to 25 u, melted the middle of the stack at 5000 K, held it at 3200 K for 4.5 ps, cooled it to 1400 K in 9 ps and then to 100 K, and relaxed it. r²SCAN at 500 eV (PAW, Γ point, dipole correction) then relaxed it for up to 12 steps, towards 0.12 eV/Å. Atoms tagged 0 stayed where the potentials put them, and those tagged 2 moved as one body. The undoped stacks' and crystalline oxides' values were calculated beforehand in the DFT code, with the same PAW files. A threshold shift is the vacuum step of a blank, which is the same stack with a layer of HfO₂, less this stack's.", "check_against_measurements": "This method missed its check: for six elements, differences between mean shifts were 0.32 V off, where 0.25 was allowed and predicting no change gives 0.44. That supports a large change's direction, and not its size. The other quantities are unchecked. No measured shift was compared for Ga. No measured shift was compared for Lu.", "limits": "There is no silicon channel, gate metal or fixed charge, and the layer was put at the interface by hand. The potentials have no explicit long-range electrostatics. PET-MAD's energies favour large dipoles more than r²SCAN's do, so it probably exaggerates differences between layers. The slab's free faces can set its gap. The melt's height is fixed by an assumed volume for each oxide, which the added thickness mostly repeats.", "note": "This is one small glass. Its step scatters from glass to glass by 0.6 to 1.2 V, depending on the layer, so only the mean of many is a prediction. A state's shares are as the DFT code divides it among the atoms, and another division would give other shares.", "zero_of_the_shifts": "The blank only adds HfO₂ to HfO₂, which should shift nothing, yet its vacuum step lies 0.26 ± 0.05 V from that of the stack with no layer, for an unknown cause. So the zero of these shifts is unsure by about that much, and those from the blank were mostly more negative than the measured ones. This layer's mean shift is negative from the blank and positive from the stack with no layer, so the calculation doesn't show which way it moves a threshold.", "threshold_shift_of_all_cells_V": {"mean": -0.138, "standard_error": 0.07, "cells": 128, "mean_from_the_stack_with_no_layer": 0.127}, "r2SCAN": {"vacuum_step_hafnia_less_silica_eV": -1.217, "slab_gap_eV": 4.126, "highest_filled_state_shares": {"O": 0.93, "Si": 0.0, "Hf": 0.04, "Lu": 0.02, "Ga": 0.0}, "lowest_empty_state_shares": {"O": 0.49, "Si": 0.01, "Hf": 0.43, "Lu": 0.02, "Ga": 0.05}, "threshold_shift_V": 0.333, "largest_force_left_eV_per_angstrom": 0.109, "dopants": {"Ga": {"effective_coordination_number": 3.85, "oxygen_bond_angstrom": 1.875, "share_of_its_oxygens_on_Si": 0.38, "share_of_its_oxygens_on_Hf": 0.62}, "Lu": {"effective_coordination_number": 5.08, "oxygen_bond_angstrom": 2.192, "share_of_its_oxygens_on_Si": 0.42, "share_of_its_oxygens_on_Hf": 0.75}}, "Si_O_Si_bridges": 41, "oxygens_on_one_Si": 14, "O_O_bonds": 0}, "structure_from_the_learned_potentials": {"cell_angstrom": [10.5, 10.5, 29.0], "elements": "O Si O O O O Si O O O Si O O Si O O Si Si Si O O Si O O O Si Si O Si O O O Si O O Si Si O O Si O Si O Si O O O O Si Si O O Si O O Si O O Si O O O O O O O Si O O O Si O O O Hf O O O O O Hf O O Hf O O Hf O O O Hf O O O Hf O O O Hf O Hf O O O O O O O O O O O Hf O O Hf Hf Hf O O Hf O O Hf Hf Hf Hf Hf Hf Hf O O O Hf Hf Hf O O O O O O Hf O O O O O Lu Lu Ga Ga O Lu O O O O Lu O O O Lu Lu", "tags": "01001000101100110111010010110011010010011000100000010010000101110110111111221222111211221221211221211122211212222211212222212122211111112111121211111111111111111111", "positions_angstrom": [[7.891, 5.193, 6.474], [9.336, 1.999, 10.659], [6.822, 0.282, 8.204], [1.609, 0.13, 8.154], [1.847, 2.028, 10.347], [0.536, 1.276, 6.033], [8.693, 3.921, 7.138], [8.406, 7.182, 8.175], [2.995, 7.46, 10.057], [0.491, 7.145, 8.067], [8.887, 4.772, 10.211], [7.857, 1.822, 10.017], [2.058, 3.404, 5.524], [9.74, 7.282, 9.114], [9.793, 6.096, 10.226], [7.051, 8.796, 10.067], [4.563, 2.6, 8.412], [2.589, 8.362, 11.326], [0.599, 1.627, 16.249], [7.414, 5.059, 10.736], [5.439, 8.671, 7.907], [8.625, 8.094, 14.209], [3.94, 5.146, 5.385], [1.858, 6.798, 5.794], [2.557, 4.851, 9.895], [4.308, 0.776, 6.084], [5.949, 5.566, 11.194], [8.436, 9.616, 14.725], [6.03, 9.64, 9.057], [7.02, 7.79, 6.001], [6.305, 9.708, 12.354], [3.9, 8.892, 12.115], [7.302, 1.797, 8.47], [9.843, 8.619, 10.018], [4.41, 7.724, 5.639], [0.564, 7.515, 6.471], [7.017, 8.41, 11.655], [9.622, 7.086, 5.843], [4.414, 2.258, 5.335], [2.783, 3.404, 10.614], [8.43, 8.149, 12.538], [1.221, 1.483, 8.956], [6.127, 2.892, 8.51], [3.434, 6.524, 6.121], [5.039, 6.652, 18.142], [3.928, 3.719, 7.458], [5.436, 10.142, 5.726], [4.317, 1.161, 7.675], [8.194, 6.815, 6.595], [3.628, 3.622, 5.869], [8.135, 2.38, 7.186], [1.459, 7.642, 12.256], [0.884, 2.815, 6.453], [3.536, 6.479, 7.731], [10.179, 1.366, 9.408], [1.424, 10.497, 6.532], [8.848, 4.271, 8.699], [2.868, 0.084, 5.796], [5.616, 8.594, 6.29], [9.625, 3.572, 10.999], [0.703, 9.109, 6.214], [6.182, 7.052, 11.844], [2.644, 3.276, 12.212], [4.957, 10.261, 10.104], [10.112, 3.799, 6.365], [4.117, 2.782, 9.937], [3.514, 6.106, 9.331], [1.507, 2.741, 7.969], [5.348, 4.561, 12.261], [0.216, 9.884, 13.174], [4.855, 10.17, 11.748], [5.013, 5.764, 9.857], [3.28, 3.973, 14.809], [5.022, 9.358, 16.275], [10.023, 0.63, 22.135], [8.275, 10.014, 21.849], [2.192, 1.933, 16.578], [6.523, 9.692, 23.66], [8.274, 7.29, 21.656], [8.271, 2.04, 21.649], [8.833, 5.831, 16.051], [2.975, 0.975, 19.958], [0.083, 2.411, 14.898], [4.772, 8.544, 23.238], [10.249, 6.076, 19.842], [1.618, 3.578, 19.26], [1.272, 8.546, 23.241], [1.272, 4.767, 21.851], [4.225, 1.037, 12.296], [4.772, 10.015, 21.846], [8.272, 3.291, 23.235], [8.13, 4.165, 15.516], [8.273, 4.765, 21.849], [6.69, 6.135, 20.079], [8.521, 7.43, 19.505], [3.024, 1.999, 23.605], [3.027, 7.25, 23.613], [9.989, 7.285, 14.671], [6.522, 5.879, 22.14], [7.537, 3.209, 18.328], [8.231, 1.464, 18.903], [4.49, 1.553, 17.59], [4.77, 4.766, 21.85], [6.519, 7.251, 23.608], [6.522, 1.999, 23.603], [2.78, 6.152, 20.018], [0.152, 5.204, 16.669], [4.769, 7.291, 21.653], [7.613, 8.781, 18.451], [4.77, 2.04, 21.649], [10.019, 1.998, 23.608], [1.272, 10.016, 21.848], [3.022, 0.63, 22.134], [1.269, 7.293, 21.659], [1.464, 7.277, 17.955], [6.981, 2.606, 16.024], [8.274, 8.543, 23.24], [3.881, 3.437, 16.657], [3.021, 9.692, 23.661], [1.269, 2.043, 21.651], [4.771, 3.291, 23.235], [10.024, 9.69, 23.664], [10.02, 7.248, 23.617], [1.169, 5.324, 18.476], [10.022, 5.881, 22.143], [1.179, 1.764, 19.427], [1.271, 3.293, 23.237], [6.524, 0.628, 22.133], [3.021, 5.881, 22.142], [4.769, 1.868, 19.517], [9.923, 1.004, 20.028], [0.09, 0.149, 15.746], [4.798, 3.767, 19.048], [9.399, 0.892, 14.07], [1.424, 8.049, 19.752], [6.31, 5.007, 18.433], [6.522, 4.439, 23.663], [3.339, 8.678, 19.353], [5.706, 4.262, 16.578], [10.082, 8.712, 19.681], [7.679, 1.752, 14.393], [10.022, 4.438, 23.665], [3.725, 0.362, 15.993], [3.02, 4.439, 23.665], [9.703, 1.298, 12.056], [7.562, 7.33, 15.203], [1.786, 9.776, 10.976], [2.398, 9.622, 16.72], [4.495, 3.031, 13.306], [1.936, 0.91, 12.402], [0.1, 8.836, 11.638], [4.38, 7.196, 19.774], [2.653, 0.177, 14.283], [1.78, 5.391, 15.194], [5.067, 2.09, 15.236], [2.55, 7.265, 15.222], [7.607, 0.886, 17.081], [8.095, 6.096, 17.856], [1.304, 9.004, 14.891], [2.738, 5.04, 17.107], [6.529, 0.935, 19.892], [10.393, 1.871, 17.72], [3.472, 7.812, 17.064], [7.096, 9.308, 16.535]]}, "structure_after_r2SCAN": {"cell_angstrom": [10.5, 10.5, 29.0], "elements": "O Si O O O O Si O O O Si O O Si O O Si Si Si O O Si O O O Si Si O Si O O O Si O O Si Si O O Si O Si O Si O O O O Si Si O O Si O O Si O O Si O O O O O O O Si O O O Si O O O Hf O O O O O Hf O O Hf O O Hf O O O Hf O O O Hf O O O Hf O Hf O O O O O O O O O O O Hf O O Hf Hf Hf O O Hf O O Hf Hf Hf Hf Hf Hf Hf O O O Hf Hf Hf O O O O O O Hf O O O O O Lu Lu Ga Ga O Lu O O O O Lu O O O Lu Lu", "tags": "01001000101100110111010010110011010010011000100000010010000101110110111111221222111211221221211221211122211212222211212222212122211111112111121211111111111111111111", "positions_angstrom": [[7.891, 5.193, 6.474], [9.336, 2.041, 10.623], [6.822, 0.282, 8.204], [1.609, 0.13, 8.154], [1.842, 2.041, 10.33], [0.536, 1.276, 6.033], [8.693, 3.921, 7.138], [8.406, 7.182, 8.175], [2.931, 7.494, 10.017], [0.491, 7.145, 8.067], [8.858, 4.804, 10.2], [7.847, 1.824, 10.023], [2.058, 3.404, 5.524], [9.74, 7.282, 9.114], [9.792, 6.108, 10.23], [7.032, 8.8, 10.061], [4.563, 2.6, 8.412], [2.507, 8.389, 11.287], [0.457, 1.686, 16.142], [7.387, 5.128, 10.698], [5.439, 8.671, 7.907], [8.513, 8.152, 14.132], [3.94, 5.146, 5.385], [1.858, 6.798, 5.794], [2.515, 4.875, 9.846], [4.308, 0.776, 6.084], [5.914, 5.6, 11.172], [8.287, 9.671, 14.631], [6.03, 9.64, 9.057], [7.02, 7.79, 6.001], [6.212, 9.73, 12.33], [3.832, 8.883, 12.07], [7.302, 1.797, 8.47], [9.807, 8.642, 9.972], [4.41, 7.724, 5.639], [0.564, 7.515, 6.471], [6.927, 8.43, 11.639], [9.622, 7.086, 5.843], [4.414, 2.258, 5.335], [2.749, 3.437, 10.572], [8.358, 8.179, 12.467], [1.221, 1.483, 8.956], [6.127, 2.892, 8.51], [3.434, 6.524, 6.121], [4.926, 6.684, 17.962], [3.928, 3.719, 7.458], [5.436, 10.142, 5.726], [4.317, 1.161, 7.675], [8.194, 6.815, 6.595], [3.628, 3.622, 5.869], [8.135, 2.38, 7.186], [1.37, 7.642, 12.182], [0.884, 2.815, 6.453], [3.536, 6.479, 7.731], [10.164, 1.418, 9.361], [1.424, 10.497, 6.532], [8.848, 4.271, 8.699], [2.868, 0.084, 5.796], [5.616, 8.594, 6.29], [9.575, 3.607, 11.009], [0.703, 9.109, 6.214], [6.101, 7.076, 11.846], [2.584, 3.343, 12.164], [4.925, 10.264, 10.069], [10.112, 3.799, 6.365], [4.1, 2.817, 9.93], [3.476, 6.137, 9.323], [1.507, 2.741, 7.969], [5.336, 4.569, 12.224], [0.062, 9.853, 13.14], [4.76, 10.176, 11.707], [4.969, 5.796, 9.853], [3.196, 3.965, 14.7], [4.871, 9.368, 16.131], [9.897, 0.687, 21.944], [8.149, 10.071, 21.658], [2.039, 1.955, 16.532], [6.397, 9.749, 23.469], [8.148, 7.348, 21.466], [8.145, 2.098, 21.458], [8.732, 5.864, 15.898], [2.86, 1.039, 19.778], [0.031, 2.417, 14.731], [4.646, 8.602, 23.047], [10.145, 6.142, 19.656], [1.468, 3.631, 19.109], [1.146, 8.604, 23.05], [1.146, 4.825, 21.66], [4.114, 1.037, 12.24], [4.646, 10.072, 21.655], [8.146, 3.349, 23.044], [8.03, 4.208, 15.363], [8.147, 4.823, 21.658], [6.556, 6.162, 19.898], [8.403, 7.471, 19.334], [2.898, 2.056, 23.414], [2.901, 7.308, 23.422], [9.88, 7.371, 14.607], [6.396, 5.936, 21.949], [7.418, 3.27, 18.174], [8.134, 1.535, 18.739], [4.359, 1.571, 17.451], [4.644, 4.824, 21.659], [6.393, 7.308, 23.417], [6.396, 2.057, 23.412], [2.655, 6.194, 19.822], [0.055, 5.222, 16.474], [4.643, 7.349, 21.462], [7.432, 8.796, 18.315], [4.644, 2.098, 21.458], [9.893, 2.055, 23.417], [1.146, 10.073, 21.657], [2.896, 0.687, 21.943], [1.143, 7.351, 21.468], [1.328, 7.317, 17.752], [6.876, 2.634, 15.863], [8.148, 8.601, 23.048], [3.784, 3.47, 16.561], [2.895, 9.75, 23.47], [1.143, 2.1, 21.46], [4.645, 3.349, 23.044], [9.898, 9.748, 23.473], [9.894, 7.306, 23.426], [1.055, 5.364, 18.279], [9.896, 5.939, 21.952], [1.065, 1.815, 19.233], [1.145, 3.351, 23.046], [6.398, 0.686, 21.942], [2.895, 5.939, 21.951], [4.662, 1.919, 19.355], [9.814, 1.052, 19.849], [-0.074, 0.197, 15.698], [4.663, 3.81, 18.832], [9.293, 0.913, 13.982], [1.291, 8.09, 19.552], [6.204, 5.051, 18.243], [6.396, 4.497, 23.472], [3.219, 8.708, 19.167], [5.598, 4.296, 16.398], [9.955, 8.762, 19.456], [7.591, 1.818, 14.219], [9.896, 4.496, 23.474], [3.584, 0.377, 15.896], [2.894, 4.497, 23.474], [9.782, 1.328, 11.992], [7.435, 7.368, 15.084], [1.712, 9.813, 10.97], [2.267, 9.643, 16.639], [4.439, 3.027, 13.218], [1.775, 0.972, 12.38], [0.021, 8.844, 11.601], [4.264, 7.238, 19.59], [2.496, 0.188, 14.21], [1.695, 5.394, 15.001], [4.97, 2.072, 15.129], [2.428, 7.287, 15.065], [7.47, 0.928, 16.928], [8.004, 6.124, 17.695], [1.146, 9.005, 14.857], [2.637, 5.086, 16.948], [6.416, 0.992, 19.72], [10.191, 2.003, 17.562], [3.369, 7.819, 16.894], [6.94, 9.343, 16.403]]}, "run_times": ["melt and quench of 2 cells with the learned potential PET-MAD, 64 runs (164 atoms): 2,304 to 6,166 s each on 4 vCPUs (AMD EPYC, Intel Xeon).", "r²SCAN relaxation, 128 runs (164 atoms): 111 to 1,505 s each on 16 vCPUs (AMD EPYC, Intel Xeon).", "HSE06 single point, 4 runs (164 atoms): 470 to 1,416 s each on 16 vCPUs (AMD EPYC, Intel Xeon)."]}